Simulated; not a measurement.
{"property": "migration barrier of a dopant or an impurity", "host": "SnO", "host_structure": "tetragonal", "guest": "Sb", "defect": "interstitial Sb", "charge": -1, "unpaired_electrons": 0, "choice_of_charge": "A rough first look in r²SCAN tried the charges +5, +3, +1 and −1, and set aside +5, for which it had no lowest form that held its carriers. This one was taken as the lowest of the rest over part of the gap. It needn't be the stable one at a given Fermi level.", "definition": "The highest point of the lowest path that was found on which the guest can travel without end in at least one direction, counted from the defect's lowest form (a form is a relaxed local minimum), at a fixed charge and spin. As for diffusion in equilibrium, the path needn't pass through that form, though a guest that starts there has to get out of it first. The guest may take a host atom's site while that atom stays beside it (within 3.3 Å for the lowest form, unless the path has a lower one, and about 4.7 Å on the way, or 0.3 Å more in the larger cell). It leaves out the energy to form the defect, and any trapping at others.", "method": "Plane-wave PAW DFT in our DFT code, on the host's r²SCAN lattice, with the supercell fixed and all atoms free. Forms were relaxed from many starts and joined by climbing-image elastic bands, in r²SCAN at 420 eV, in 64 sites with one mean-value k-point. The search then went on from its low forms and hops in 216 sites with one mean-value k-point. In all it took 151 relaxations and 120 bands in r²SCAN. r²SCAN's barrier is from single points on the deciding structures, at 520 eV with 2×2×2 k-points. HSE06's adds to each of those the change from r²SCAN to HSE06 in the 64-site cell, where both relaxed the forms and the bands. HSE06 had no search of its own. The barrier has no spin polarisation. Single points at 420 eV, with the searches' k-points, then tested the lowest form and the highest saddle against r²SCAN's triplet and, if that lay under 2.5 eV above, against a start with opposite spins. Warnings about magnetism can come from those. A charged cell has a uniform background, and no correction, which would nearly cancel in a barrier. There is no zero-point, thermal, spin–orbit or added dispersion term.", "known_errors": "Against measured barriers of interstitials, r²SCAN missed 13 in covalent semiconductors, mostly silicon, by 0.11 eV on average (at worst 0.75 too low); 5 of H, Li and He in TiO₂, SnO₂ and In₂O₃ by 0.42 eV on average (at worst 1.15 too low); and 10 loosely measured ones, most in nitrides, by 0.43 eV on average (at worst 1.15 too low). HSE06 did about as well. None was of a halogen or in HfO₂, ZrO₂ or Al₂O₃, and a measured barrier can include trapping or be along a harder direction. The search can miss a lower form or path. A second one, with other random starts and twice the effort, moved 3 of 97 barriers by over 0.1 eV. VASP, on the same structures, came within 0.02 eV of 18 r²SCAN barriers of closed-shell defects in hosts with a gap, on average, and 0.11 at worst.", "migration_barrier_eV": {"r2SCAN": 0.68, "HSE06": 0.68}, "r2SCAN_barrier_is_for_travel": "within the (0 0 1) plane", "directions": {"about": "These are r²SCAN's as relaxed, and those by extent count from form A. Directions and planes are in the conventional cell, and stand for their equivalents, which together may span more dimensions than one path does. All but the lowest had a lighter search, and so are upper bounds.", "r2SCAN_barriers_by_extent_of_travel_eV": {"within the (0 0 1) plane": 0.68, "in all three dimensions": 1.33}}, "path": {"about": "Structures and energies here are r²SCAN's as relaxed, before the final single points, and energies count from form A. A letter stands for all of a form's copies by symmetry, and a hop may be taken either way. Up to five of the lowest forms are listed, with those on the path. Other atoms than those named may lie well off their sites.", "forms": {"A": {"r2SCAN_energy_eV": 0.0, "is": "Sb between the sites. Nearest to the guest are 1 Sn at 2.55 Å, 4 Sn at 3.01 Å and 4 O at 3.11 Å."}, "B": {"r2SCAN_energy_eV": 0.06, "is": "Sb between the sites. Nearest to the guest are 1 Sn at 2.61 Å, 3 Sn at 2.84 to 2.99 Å, 2 O at 2.95 Å and 2 O at 3.20 to 3.21 Å."}, "C": {"r2SCAN_energy_eV": 0.21, "is": "Sb between the sites. Nearest to the guest are 1 O at 2.35 Å and 3 Sn at 2.81 to 2.82 Å."}, "D": {"r2SCAN_energy_eV": 0.31, "is": "Sb between the sites. Nearest to the guest are 1 O at 2.35 Å and 3 Sn at 2.76 to 2.88 Å."}, "E": {"r2SCAN_energy_eV": 0.35, "is": "Sb on a site of O, with a displaced O atom 3.3 Å from it. Nearest to the guest are 4 Sn at 2.78 to 2.79 Å and 5 O at 3.23 to 3.34 Å."}}, "hops": [{"hop": 1, "between": ["A", "A"], "largest_moves": "Sb by 2.7 Å", "r2SCAN_energies_along_it_eV": [0.0, 0.06, 0.42, 0.68, 0.61, 0.2, 0.05, 0.0], "is_the_highest": true}], "a_sequence_of_hops_that_repeats": [1], "at_the_highest_saddle": "Nearest to the guest are 2 Sn at 2.67 Å, 4 Sn at 3.22 Å and 4 O at 3.26 to 3.27 Å."}, "r2SCAN_as_relaxed_by_sites_in_the_supercell_eV": {"64": 0.92, "216": 0.68, "64, for the larger cell's form and saddle": 0.68}, "structures": {"about": "The cells are the host's r²SCAN ones. The atoms are those within 4.5 Å of the guest, in Å from it, as r²SCAN relaxed them. The saddle needn't lie beside the lowest form.", "space_group": "P4/nmm (129)", "conventional_cell_ang": [[3.808, 0.0, 0.0], [0.0, 3.808, 0.0], [0.0, 0.0, 4.94]], "supercell_ang": [[-11.423, 11.423, 0.0], [-11.423, -11.423, 0.0], [11.423, 0.0, 14.819]], "lowest_form": ["Sb 0.00 0.00 0.00", "Sn 0.00 0.00 2.55", "Sn 1.95 1.95 -1.20", "Sn -1.95 1.95 -1.20", "Sn 1.95 -1.95 -1.20", "Sn -1.95 -1.96 -1.20", "O 0.00 1.97 -2.40", "O 1.97 0.00 -2.40", "O -1.97 0.00 -2.40", "O 0.00 -1.98 -2.40", "Sn 0.00 0.00 -3.47", "O 0.00 1.95 3.25", "O 1.95 0.00 3.25", "O 0.00 -1.96 3.25", "O -1.95 -0.01 3.25", "Sn 0.00 3.70 1.71", "Sn 3.70 0.00 1.71", "Sn -3.70 -0.01 1.71", "Sn 0.00 -3.70 1.71"], "highest_saddle": ["Sb 0.00 0.00 0.00", "Sn -1.19 -1.18 2.09", "Sn 1.19 1.18 -2.09", "Sn 2.68 -1.01 1.46", "Sn -2.68 1.01 -1.46", "Sn -1.02 2.68 1.46", "Sn 1.02 -2.68 -1.46", "O 0.83 -1.13 2.94", "O -0.83 1.13 -2.94", "O 1.13 -0.84 -2.95", "O -1.13 0.84 2.95", "O 2.74 0.84 2.63", "O -2.74 -0.84 -2.63", "O 0.84 2.75 2.63", "O -0.84 -2.75 -2.63", "Sn 2.70 2.70 1.38", "Sn -2.70 -2.70 -1.38", "Sn 0.90 0.90 3.87", "Sn -0.90 -0.90 -3.87", "O -1.10 -3.07 3.03", "O 1.10 3.07 -3.03", "O -3.07 -1.10 3.04", "O 3.07 1.10 -3.04"]}, "warnings_in_any_run_including_those_set_aside": {"cutoff_below_recommended": "The cutoff of 420 eV is below the recommended 500 eV.", "neb_end_point": "The last end point is at least 0.032 eV higher than another geometry on the same side of the energy maximum, so the barrier from this end point is underestimated.", "barrier_in_doubt": "The path is highest at an end point, so it has no barrier, to the accuracy of force_tolerance.", "lost_moment": "An atom or the cell lost its initial magnetic moment.", "gap_may_close": "The band gap may be spurious or overestimated because this calculation uses exact exchange with too few k-points."}, "run_times": ["a first look at one charge, with several r²SCAN relaxations side by side, in our DFT code (65 atoms): 198 s on 16 vCPUs (AMD EPYC).", "a stretch of the search, which is many r²SCAN relaxations and elastic bands, in our DFT code, 6 runs (65 to 217 atoms): 3,867 to 7,056 s each on 16 vCPUs (AMD EPYC).", "r²SCAN single point, in our DFT code, 2 runs (65 atoms): 14 to 19 s each on 16 vCPUs (AMD EPYC).", "r²SCAN single point, at the higher cutoff and on the finer mesh, in our DFT code, 3 runs (217 atoms): 330 to 1,149 s each on 16 vCPUs (AMD EPYC, Intel Xeon).", "relaxations in r²SCAN and then in HSE06, in our DFT code, 2 runs (65 atoms): 88 to 101 s each on 16 vCPUs (AMD EPYC).", "elastic bands in r²SCAN and then in HSE06, with their ends' relaxations, in our DFT code (65 atoms): 769 s on 16 vCPUs (AMD EPYC).", "HSE06 single point, in our DFT code (65 atoms): 54 s on 16 vCPUs (AMD EPYC).", "r²SCAN single points that test a closed shell against spin-polarised states, in our DFT code (217 atoms): 957 s on 16 vCPUs (AMD EPYC).", "r²SCAN and HSE06 single points that test a closed shell against spin-polarised states, in our DFT code, 2 runs (65 atoms): 284 to 335 s each on 16 vCPUs (AMD EPYC)."]}